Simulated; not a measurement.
{"formula": "GaAlAs2", "space_group": "P-4m2", "property": "point defect", "of": {"defect": "As vacancy"}, "method": {"name": "HSE06 supercell at one k-point, with the atoms relaxed from where r²SCAN left them after a search in PBEsol, and corrected for its size, with r²SCAN's changes of energy in a larger supercell of 96 atoms", "program": "VASP 6.6.1, with our DFT code for the band gap and the permittivities, and pydefect 0.10.1 for the correction", "known_error": "Seven anion vacancies' levels were 0.5 eV from measured ones on average; those tests had no larger supercell and no relaxation in the hybrid."}, "notes": ["Charges from +3 to −3 were calculated, in a supercell of 48 atoms whose images lie 10.6 Å apart. There, at one mean-value k-point, away from Γ, VASP relaxed 20 defect structures with PBEsol, and then, with r²SCAN, the best at each charge that the defect held. A relaxation stops, often at its first step in the second functional, once it is predicted to gain under 4 meV more in the first or 8 meV in the second, and that gain is counted. One that runs out of steps may have up to 50 meV left. The size correction (after Kumagai and Oba) uses a static permittivity of 11.7 to 11.8 by axis.", "Only the nearest neighbours are listed, so longer bonds may be left out.", "The remaining notes are on the crystal's structure and ground state.", "The gap in r²SCAN is typically 20 to 30% too narrow, by our tests."], "caution": "Some of these results are doubtful; see the notes after them.", "structure": {"cell": {"a": 4.013, "c": 5.668}, "sites": [["Ga", "1a", 0, 0, 0], ["Al", "1c", 0.5, 0.5, 0.5], ["As", "2g", 0, 0.5, 0.2507]], "relaxed_in": "r²SCAN", "starting_structure": "an ordered model of a disordered alloy, made by putting other elements into a structure from the Materials Project or the Crystallography Open Database and relaxing it with the learned potential PET-OMat"}, "values": {"host_band_gap_eV": 1.84, "stable_charges": [3, 1, 0, -1, -2, -3], "transition_levels": [{"charges": "+3/+1", "above_valence_band_eV": 0.21, "below_conduction_band_eV": 1.63}, {"charges": "+1/0", "above_valence_band_eV": 1.12, "below_conduction_band_eV": 0.72}, {"charges": "0/-1", "above_valence_band_eV": 1.14, "below_conduction_band_eV": 0.71}, {"charges": "-1/-2", "above_valence_band_eV": 1.6, "below_conduction_band_eV": 0.24}, {"charges": "-2/-3", "above_valence_band_eV": 1.76, "below_conduction_band_eV": 0.09}], "capture_of_a_carrier": {"charge_before": 0, "captures": "hole", "zero_phonon_line_eV": 1.12, "relaxation_energy_eV": 0.42, "mean_phonon_energy_meV": 21, "huang_rhys_factor": 20.1, "classical_barrier_to_nonradiative_capture_eV": 0.29, "emission_peak_if_radiative_eV": 0.7, "emission_width_at_300_K_eV": 0.36}}, "ground_state": {"method": "r²SCAN", "program": "our DFT code", "energy_above_hull_meV_per_atom": 4, "magnetic_order": "none"}, "notes_on_the_results": {"notes": ["VASP then relaxed the perfect cell and seven of the defect's structures in HSE06, on the same lattice. The perfect cell's atoms hardly moved. The valence-band top is the perfect cell's highest level, moved by r²SCAN's step from its k-point to the true top, and the gap of 1.8 eV is HSE06's by our DFT code.", "With r²SCAN, VASP also relaxed the states that are stable or nearly so in a larger supercell, of 96 atoms whose images lie 13.9 Å apart, and corrected them likewise. That changed their energies by +0.04 eV at +3, +0.03 eV at +2, +0.05 eV at +1, +0.02 eV at 0, +0.10 eV at −1, −0.24 eV at −2 and −0.23 eV at −3. HSE06 wasn't run in that cell, and its energies at those charges are given the same changes.", "As the Fermi level rises through the gap, the defect's charge goes from +3 to +1, then 0, then −1, then −2, then −3. (+3/+1) lies 0.21 eV above the valence-band top and 1.63 eV below the conduction-band bottom. It takes more than one electron at once (negative U), and there the charge +2 lies 0.12 eV higher. (+1/0) lies 1.12 eV above the valence-band top and 0.72 eV below the conduction-band bottom. (0/−1) lies 1.14 eV above the valence-band top and 0.71 eV below the conduction-band bottom. (−1/−2) lies 1.60 eV above the valence-band top and 0.24 eV below the conduction-band bottom. (−2/−3) lies 1.76 eV above the valence-band top and 0.09 eV below the conduction-band bottom.", "Counting from the valence-band top, the study from r²SCAN's energies, in the same gap, has (+3/+1) at 0.10 eV; (+1/0) at 1.00 eV; (0/−1) at 1.14 eV; (−1/−2) at 1.43 eV; (−2/−3) at 1.73 eV.", "At a charge of +3, its 2 nearest Al (at first 2.45 Å away) move about 0.55 Å outwards, and its 2 nearest Ga (at first 2.46 Å away) move about 0.6 Å outwards. At a charge of +1, its 2 nearest Al (at first 2.45 Å away) move about 0.35 Å inwards, and its 2 nearest Ga (at first 2.46 Å away) move about 0.25 Å outwards. At a charge of 0, with one unpaired electron and 40% of the atoms' spin on two Ga, its 2 nearest Al (at first 2.45 Å away) move about 0.4 Å inwards, and its 2 nearest Ga (at first 2.46 Å away) move about 0.05 Å inwards. At a charge of −1, its 2 nearest Al (at first 2.45 Å away) move about 0.4 Å inwards, and its 2 nearest Ga (at first 2.46 Å away) move about 0.35 Å inwards. At a charge of −2, with one unpaired electron and 65% of the atoms' spin on two Ga and two As, one Al atom nearby moves 1.1 Å towards the site, and then has 1 Al at 2.68 Å, 3 As at 2.70 to 2.81 Å and 2 Ga at 2.85 to 2.97 Å.", "The defect's own relaxation in HSE06 gained 0.01 eV at +3, 0.00 eV at +2, 0.01 eV at +1, 0.01 eV at 0, 0.01 eV at −1, 0.01 eV at −2 and 0.01 eV at −3.", "At a charge of 0 the defect can capture a hole from the valence-band top, which frees 1.12 eV. The atoms then move, by 4.4 amu^½ Å in mass-weighted distance, and give 0.42 eV to phonons, so the emission peaks at 0.70 eV. Of that relaxation, 0.04 eV is the correction for the cell's size, mostly for the ions' polarisation beyond it. The motion and its forces are only those within the cell. By the forces that set off that motion, the phonons' mean energy is 21 meV, and so the Huang–Rhys factor is 20. That makes the band 0.22 eV wide at half its height in the cold, and 0.36 eV at 300 K. The two states' parabolas cross 0.29 eV up, which is the classical barrier to capture without light. Any error in HSE06's gap passes into these energies. Stiff modes rule the phonons' mean energy, so the Huang–Rhys factor is a lower bound. In our one test, HSE06 put the emission of C in GaN 0.6 eV too low.", "That near the valence-band top, and at so high a charge, (+3/+1) may not lie in the gap at all, given the error of the correction for the cell's size. That near the conduction-band bottom, and at so high a charge, (−1/−2) and (−2/−3) may not lie in the gap at all, given the error of the correction for the cell's size.", "The charges 0 and −2 are stable by 0.08 eV at most, which is within this method's error, so they may not all be stable.", "Another form of this crystal is 1 meV per atom lower, so this one may be unstable to a distortion that this supercell can't hold."]}, "run_times": {"this_property": ["Our DFT code, r²SCAN single point (4 atoms, 96 k-points): 5 s on 4 vCPUs (AMD EPYC).", "Our DFT code, HSE06 single point with band energies (4 atoms, 245 k-points, bands at 2 k-points): 21 s on 16 vCPUs (AMD EPYC).", "Our DFT code, r²SCAN single point with band energies (4 atoms, 245 k-points, bands at 4 k-points): 5 s on 4 vCPUs (AMD EPYC).", "Our DFT code, r²SCAN DFPT Γ-point phonons, permittivity and Born charges with their ground state (4 atoms, 150 k-points, 968-point k-mesh for the density and further k-points of its own for the field's response): 52 s on 4 vCPUs (AMD EPYC).", "pydefect, finite-size charge corrections, 37 runs: 2 to 3 s each on 4 vCPUs, summing to 76 s.", "Its runs, timed or not, include those on the perfect crystal, and the semilocal search for the defect's structures."]}}